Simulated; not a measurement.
{"property": "capture of carriers at a defect's level", "host": "silicon", "formula": "Si", "space_group": "Fd-3m", "defect": "an interstitial Si", "symbol": "Si_i", "level": "(0/-1)", "series": ["Capture at the levels of Si_i in silicon", "Capture at the (0/-1) level of Si_i in silicon, alone and with a neighbouring defect", "Capture at the (0/-1) level of interstitials in silicon", "Capture at the (0/-1) level of interstitial Si, in several hosts"], "method": "Every value is calculated by DFT, and not measured, in our plane-wave PAW DFT code. Each is under its method's name: the screened hybrid HSE06; DD-r²SCAN, which is r²SCAN with a share of 1/ε∞ = 0.089 of unscreened exact exchange; the middle-range hybrid HISS; or plain r²SCAN, whose gap is too narrow. The cell has 216 sites, on r²SCAN's lattice, with a shifted 2×2×2 k-mesh and smooth cutoffs centred on 300 eV (HSE06, DD-r²SCAN, HISS and r²SCAN). Each charge's start came from a search of many sites, shapes and spins in r²SCAN and HSE06, on an earlier build. HSE06 relaxed those starts. To find two states that a downhill path joins, one charge's structure is then given the other charge and relaxed. Each method relaxed both states at those spins, and followed each along the line through the minima, with closed shells kept unpolarised. Lower electronic states were searched for at both minima's structures, and not at the other points. The points take a looser SCF tolerance than the default, which moved a test's energy by under 0.2 meV. Where the carrier leaves its orbital on the defect, the difference of the two curves is extended as a straight line. Levels have Kumagai and Oba's correction (Phys. Rev. B 89, 195205), and count from that method's own band edges. Cross-sections follow Alkauskas, Yan and Van de Walle (Phys. Rev. B 90, 075202), on each method's anharmonic curves. All take HSE06's electron–phonon coupling with the bands within 26 meV of the edge, uncorrected for the cell's charge, and a point charge's Sommerfeld factor at HSE06's harmonic mean mass. That analysis is by our own code. There is no spin–orbit coupling, dispersion term, vibrational entropy or narrowing of the gap by vibrations.", "lab_check": {"result": "This kind missed most of the marks that were set before it was compared with measurements. Only its levels passed. The figures are HSE06's, mostly for Si, Ge and GaN, and no gate oxide or silicon nitride was checked.", "levels": "Passed in HSE06 and DD-r²SCAN, and missed in the other two. 55 of 57 were found, and missed by 0.13 eV on average (10% of the gap), and by up to 0.67. DD-r²SCAN's missed by 0.13, HISS's by 0.18 and r²SCAN's by 0.28. Differences within a host missed by 0.14 eV, which is 90% of their mean size, though those over 0.2 eV had the right sign in 93% of pairs. The only three in oxides (Ga₂O₃ and ZnO) were all about 0.4 eV too shallow (34 to 71% of their depth). HSE06's gaps of GaN and AlN are 8% too narrow, and the other hybrids' 5 to 16% too wide. Oxides' gaps may be further off.", "relaxation_energies": "Missed. 20 were too large by 0.17 eV on average (53% of the measured mean), as an offset and not a factor, and the other hybrids' were larger still. In GaN about 0.07 eV of that comes from how the measured ones are defined. Changes within a host were good to 28%, and those over 0.1 eV had the right sign in 96% of pairs. Ten phonon energies were 37% too low, largely as they leave out the ions beyond the cell.", "light": "Missed. All 16 energies were too low, by 0.45 eV on average (17%; DD-r²SCAN's missed by 12% and HISS's by 11%) and by up to 1.3 in ZnO, though changes over 0.2 eV within a host all had the right sign. Ten widths in GaN were within 11% on average, but their order was unreliable.", "cross_sections": "Missed badly. 30 of 44 got a value. The 16 that release under three times their relaxation energy were off by a median factor of 10, and by up to 10⁵. The other 14 were off by a median factor of about 6,000, and by up to 10¹⁰ or more, nearly all too low, as were all 7 at attractive centres.", "barriers": "Missed. The cross-sections' own had a value for only 11, which missed by 0.02 eV on average, or as much as their size. Of the 16 classical barriers on the curves, 8 were under 0.1 eV, and the rest were 0.12 to 2.3 eV. So a high barrier or a small cross-section here doesn't show that the real capture is slow."}, "known_error": "A random sample, of 69 levels of 25 defects, was repeated in HSE06 in a cell about twice as large, at one k-point. In gaps over 2 eV the levels moved by 0.3% of the gap on average, the relaxation energies by 1.5% of their mean and the barriers by 5% of theirs. In narrower gaps those were 1.3%, 7% and 27%, the last mostly in a few cases. Cross-sections typically moved under twofold, but at worst by over 10⁵ (in Ge). By the later, fuller set of those repeats, about one in nine distances between the minima, and one in seven Huang–Rhys factors, moved by 10% or more. Searching 26 crossings in all coordinates changed their barriers by about 20% of their mean, and lowered 5 by over 0.1 eV. In a small cell, VASP's HSE06 repeated 172 sums of the two relaxation energies to 0.3% of their mean in the wider gaps, and to 0.5% in the narrower. In one more it ended in another electronic state, and was 55% higher. A barrier that rests on an extended curve is rough. Searching 61 defects again, with three times the random moves, found a lower state at 7 of their 183 stable charges (4%).", "definitions": "Q is the mass-weighted distance along the straight line from the higher charge's minimum (x = 0) to the lower's (x = 1). A charge's relaxation energy is its energy at the other's structure above its own minimum. Its phonon energy is from the cell's curvature along Q about that minimum, and its Huang–Rhys factor counts the phonons in its relaxation. A barrier on the curves is the least classical energy at which the two states meet, with the carrier at its band's edge. Tunnelling or a crossing off the line can make a real activation energy far lower, and a repulsive centre's field adds to it. Marcus's is (released − λ)²/4λ, for the mean relaxation energy λ, where the two are within twofold. A capture is inverted if it releases more than the final charge's relaxation energy. Light's energies are vertical ones, between the level and that band's edge. They're given where they lie in the gap and both charges keep the carrier on the defect, and don't show that it glows. A width is at half height, for a Gaussian. It takes one vibration along the line for all those in the cell, and so is narrower than they would give wherever soft and stiff ones both take part. A cross-section is for direct capture by many phonons alone, into one final structure, and is the coefficient over √(3kT/m), with the density-of-states mass. It leaves out capture through excited or hydrogen-like states, other vibrations, Auger capture and light, so a real one can be far larger. The carrier is taken to be in its band, though many oxides trap holes by themselves. A host's atom between the sites, with an empty site beside it, has sometimes just swung aside by about 1 Å, with its bonds whole. A small v is a vacancy.", "notes_with_values_in_HSE06_unless_they_name_another_method": ["Some of these results are doubtful; see the notes after them."], "band_gap_eV": {"HSE06": 1.14, "DD-r²SCAN": 1.15, "HISS": 1.42, "r²SCAN": 0.77}, "level_above_valence_band_eV": {"HSE06": 1.11, "DD-r²SCAN": 1.04, "HISS": 1.36, "r²SCAN": 0.79}, "distance_between_the_minima_u½Å": {"HSE06": 1.01, "DD-r²SCAN": 1.09, "HISS": 1.0, "r²SCAN": 1.05}, "longest_move_of_an_atom_Å": {"HSE06": 0.07, "DD-r²SCAN": 0.08, "HISS": 0.07, "r²SCAN": 0.07}, "states": [{"charge": 0, "net_spin_μB": 0, "structure_in_HSE06": "One Si lies between the sites, with 7 Si at 2.33 to 2.90 Å. One Si lies between the sites, with 7 Si at 2.33 to 2.90 Å. A 4-fold site of Si is empty, 1.39 Å from the Si and 1.39 Å from the Si. Those two atoms are 2.39 Å apart.", "relaxation_energy_eV": {"HSE06": 0.06, "DD-r²SCAN": 0.06, "HISS": 0.07, "r²SCAN": 0.05}, "phonon_energy_meV": {"HSE06": 22, "DD-r²SCAN": 21, "HISS": 24, "r²SCAN": 20}, "Huang_Rhys_factor": {"HSE06": 2.7, "DD-r²SCAN": 3.0, "HISS": 2.8, "r²SCAN": 2.7}}, {"charge": -1, "net_spin_μB": 1, "structure_in_HSE06": "One Si lies between the sites, with 7 Si at 2.29 to 2.94 Å. One Si lies between the sites, with 7 Si at 2.29 to 2.94 Å. A 4-fold site of Si is empty, 1.38 Å from the Si and 1.38 Å from the Si. Those two atoms are 2.44 Å apart.", "relaxation_energy_eV": {"HSE06": 0.06, "DD-r²SCAN": 0.06, "HISS": 0.06, "r²SCAN": 0.05}, "phonon_energy_meV": {"HSE06": 22, "DD-r²SCAN": 21, "HISS": 23, "r²SCAN": 20}, "Huang_Rhys_factor": {"HSE06": 2.6, "DD-r²SCAN": 2.9, "HISS": 2.7, "r²SCAN": 2.5}}], "electron_capture": {"reaction": "Si_i(0) + e⁻ → Si_i(-1)", "centre": "neutral", "energy_released_eV": {"HSE06": 0.03, "DD-r²SCAN": 0.11, "HISS": 0.06, "r²SCAN": -0.01}, "barrier_rests_on_an_extended_curve_in": "DD-r²SCAN", "barrier_on_the_curves_eV": {"HSE06": 0.0, "DD-r²SCAN": 0.01, "HISS": 0.0, "r²SCAN": 0.02}, "Marcus's_barrier_eV": {"HSE06": 0.0, "DD-r²SCAN": 0.01, "HISS": 0.0, "r²SCAN": 0.02}, "absorbed_light_that_frees_the_carrier_eV": {"HSE06": 0.09, "DD-r²SCAN": 0.17, "HISS": 0.13}, "direct_multiphonon_cross_section_at_300_K_cm²": {"HSE06": 1e-14, "DD-r²SCAN": 2.9e-14, "HISS": 1.7e-14, "r²SCAN": 1.6e-15}, "its_range_among_the_hybrids_in_decades": 0.5, "in_HSE06": {"coupling_eV_per_u½Å": 0.036, "coupling_taken_at": "Si_i(-1)", "Sommerfeld_factor_at_300_K": 1.0, "coefficient_at_300_K_cm³_per_s": 2.1e-07, "cross_section_cm²": {"150 K": 1.8e-14, "450 K": 7.1e-15}, "its_activation_energy_near_300_K_eV": -0.02}}, "hole_capture": {"reaction": "Si_i(-1) + h⁺ → Si_i(0)", "centre": "attractive", "energy_released_eV": {"HSE06": 1.11, "DD-r²SCAN": 1.04, "HISS": 1.36, "r²SCAN": 0.79}, "barrier_rests_on_an_extended_curve_in": "DD-r²SCAN and r²SCAN", "barrier_on_the_curves_eV": {"HSE06": "over 2.5", "DD-r²SCAN": "over 2.5", "HISS": "over 2.5", "r²SCAN": "over 2.5"}, "Marcus's_barrier_eV": {"HSE06": "over 2.5", "DD-r²SCAN": "over 2.5", "HISS": "over 2.5", "r²SCAN": "over 2.5"}, "emitted_light_eV": {"HSE06": 1.05, "DD-r²SCAN": 0.98, "HISS": 1.29, "r²SCAN": 0.73}, "its_width_at_0_K_eV": {"HSE06": 0.09, "DD-r²SCAN": 0.09, "HISS": 0.09, "r²SCAN": 0.08}, "absorbed_light_that_frees_the_carrier_eV": {"DD-r²SCAN": 1.1}, "doubts_on_the_cross_section": "In HSE06 the capture releases over three times its relaxation energy, where one vibration gives far too little, and other routes usually take over. The coupling along the line is very weak, as it is where symmetry forbids it, so other vibrations, or a band just past the edge, may carry the capture. An attractive centre often captures much faster through its hydrogen-like states.", "direct_multiphonon_cross_section_at_300_K_cm²": {"HSE06": "under 1e-24", "DD-r²SCAN": "under 1e-24", "HISS": "under 1e-24", "r²SCAN": "under 1e-24"}, "in_HSE06": {"coupling_eV_per_u½Å": 0.0001, "coupling_taken_at": "Si_i(0)", "Sommerfeld_factor_at_300_K": 6.9}}, "agreement_between_methods": {"the_level_lies": {"in the gap's upper half": "HSE06, DD-r²SCAN and HISS", "outside the gap": "r²SCAN"}, "the_lower_barrier_on_the_curves_is": {"the electron's": "HSE06, DD-r²SCAN, HISS and r²SCAN"}, "the_electron's_capture_is": {"not inverted": "HSE06, HISS and r²SCAN", "inverted": "DD-r²SCAN"}, "the_hole's_capture_is": {"inverted": "HSE06, DD-r²SCAN, HISS and r²SCAN"}, "range_of_λ_among_the_hybrids_as_percent_of_its_mean": 12}, "atoms_in_HSE06": {"orbital_that_takes_the_carrier": "By Löwdin's projections at x = 0.5 and one k-point, which can make like atoms differ, it has 17% on Si1 (mostly p) and 16% on Si2 (mostly p), and 14% on the half of the atoms that is furthest from the defect.", "bonds_and_near_distances_that_change_most_Å_from_0_to_-1": ["Si2–Si1 2.395 → 2.437", "Si2–Si4 2.325 → 2.287", "Si3–Si1 2.325 → 2.287", "Si6–Si1 2.486 → 2.459", "Si2–Si5 2.486 → 2.459", "Si5–Si1 2.485 → 2.458"], "columns": "atom | place at x = 0, in Å from the defect's middle | move to x = 1, in Å | moments at x = 0 and 1, in μB", "nearest_atoms": ["Si1 | 0.85 -0.85 0.24 | 0.02 -0.01 -0.07 | 0.00 0.13", "Si2 | -0.85 0.85 0.24 | -0.01 0.01 -0.07 | 0.00 0.13", "Si3 | 1.47 -1.47 -1.92 | 0.00 0.00 -0.03 | 0.00 0.03", "Si4 | -1.47 1.47 -1.92 | 0.00 0.00 -0.03 | 0.00 0.03", "Si5 | 1.45 1.45 0.98 | -0.04 -0.04 -0.03 | 0.00 0.04", "Si6 | -1.45 -1.45 0.98 | 0.04 0.04 -0.03 | 0.00 0.04", "Si7 | -2.81 2.81 -0.53 | 0.01 -0.01 0.00 | 0.00 0.01", "Si8 | 2.81 -2.81 -0.53 | -0.01 0.01 0.00 | 0.00 0.01", "Si9 | -2.75 0.04 2.26 | 0.01 -0.03 0.01 | 0.00 0.03", "Si10 | 0.04 -2.75 2.26 | -0.02 0.01 0.01 | 0.00 0.03", "Si11 | -0.04 2.75 2.26 | 0.02 -0.01 0.01 | 0.00 0.03", "Si12 | 2.75 -0.04 2.26 | -0.01 0.02 0.01 | 0.00 0.03"]}, "curves_in_HSE06": {"columns": "x | Q in u½Å | the cell's energy in eV above its own minimum, of Si_i(0) | of Si_i(-1). Brackets mark a point that the curve leaves out, as one charge's electrons are changing their state there or before it, and a dash one that wasn't obtained.", "points": ["-6.72 | -6.81 | 2.602 | –", "-4.92 | -4.99 | 1.399 | –", "-3.21 | -3.25 | 0.597 | (0.799)", "-1.54 | -1.56 | 0.138 | (0.345)", "0.00 | 0.00 | 0.000 | 0.057", "0.25 | 0.25 | 0.004 | 0.032", "0.50 | 0.51 | 0.015 | 0.014", "0.75 | 0.76 | 0.034 | 0.004", "1.00 | 1.01 | 0.060 | 0.000", "2.55 | 2.58 | 0.391 | 0.147", "4.11 | 4.17 | 1.035 | 0.614", "5.64 | 5.72 | 1.984 | 1.413", "7.21 | 7.31 | 3.308 | 2.615"]}, "host_crystal": {"primitive_cell_Å": ["0.0000 2.7221 -2.7221", "-2.7221 -2.7221 0.0000", "0.0000 2.7221 2.7221"], "supercell_matrix": [[-3, -6, -3], [-3, 0, 3], [-3, 0, -3]], "nearest_image_Å": 16.3, "means_over_directions_in_HSE06": {"optical_permittivity": 11.22, "static_permittivity": 11.2}, "masses_of_one_band_and_valley_in_HSE06": {"electron": {"density_of_states": 0.32, "harmonic_mean": 0.26}, "hole": {"density_of_states": 0.57, "harmonic_mean": 0.22}}}, "notes_on_the_results": {"notes_with_values_in_HSE06_unless_they_name_another_method": ["In r²SCAN the level lies outside the gap, so one of the two charges would give up its carrier to a band."]}, "run_times": ["HSE06 relaxation and search for lower electronic states in our DFT code, 3 runs (217 atoms): 26 to 55 s each on one H100.", "HSE06 in our DFT code: both charges' relaxations, the points of both curves, and the searches for lower electronic states (217 atoms): 245 s on one H100.", "HSE06 relaxation of the perfect supercell, and band edges in the primitive cell, in our DFT code (216 atoms): 23 s on one H200.", "HSE06 electron–phonon couplings with the band edges in our DFT code (217 atoms): 219 s on one H100.", "DD-r²SCAN in our DFT code: both charges' relaxations, the points of both curves, and the searches for lower electronic states (217 atoms): 336 s on one H100.", "DD-r²SCAN relaxation of the perfect supercell, and band edges in the primitive cell, in our DFT code (216 atoms): 19 s on one H200.", "HISS in our DFT code: both charges' relaxations, the points of both curves, and the searches for lower electronic states (217 atoms): 364 s on one H100.", "HISS relaxation of the perfect supercell, and band edges in the primitive cell, in our DFT code (216 atoms): 29 s on one H100.", "r²SCAN in our DFT code: both charges' relaxations, the points of both curves, and the searches for lower electronic states (217 atoms): 2,606 s on 32 vCPUs (AMD EPYC 9755).", "r²SCAN relaxation of the perfect supercell, and band edges in the primitive cell, in our DFT code (216 atoms): 36 s on 32 vCPUs (AMD EPYC)."]}